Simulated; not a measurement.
{"material": "amorphous Fe₅₇B₂₂Ni₁₄Si₇", "nominal_atomic_percent": {"B": 22.0, "Fe": 57.0, "Ni": 14.0, "Si": 7.0}, "how_its_cells_were_made": "The learned potential PET-OMat-S 1.0 cooled 4 melts of about 100 atoms (starting temperature 2600 to 2700 K) at 70 to 73 K/ps, with its pressure corrected to DFT's, to 45% of their starting temperature, and then to 300 K in a few ps. VASP, in r²SCAN at one k-point, with collinear spin from a ferromagnetic start, then relaxed each glass's atoms and volume at 0 K. So fast a quench leaves more disorder than a real glass has, and the composition may really crystallise or unmix.", "cell": "Number 4 of 4. One cell's values scatter about the glass's.", "atoms_in_the_cell": {"B": 22, "Fe": 57, "Ni": 14, "Si": 7}, "structure": {"method": "A learned potential's quench, relaxed in r²SCAN by VASP.", "cubic_cell_side_angstrom": 10.092, "positions_angstrom": {"B": [[6.59, 6.38, 2.83], [1.27, 4.27, 7.39], [6.41, 3.65, 9.86], [1.27, 3.54, 3.53], [9.86, 5.4, 5.33], [7.03, 6.39, 6.4], [1.62, 2.85, 6.37], [1.89, 0.49, 7.93], [6.13, 6.62, 7.87], [5.05, 2.84, 6.35], [2.96, 0.35, 3.46], [4.04, 9.54, 0.27], [9.88, 2.56, 9.55], [2.78, 7.13, 1.86], [3.43, 3.14, 8.94], [2.73, 8.06, 6.06], [9.09, 8.57, 8.21], [1.62, 7.59, 0.54], [2.19, 7.43, 8.79], [8.11, 9.07, 3.89], [9.66, 8.29, 3.87], [2.31, 9.83, 6.37]], "Fe": [[1.58, 6.24, 7.16], [8.25, 0.54, 7.03], [7.11, 2.59, 6.55], [5.66, 0.54, 7.49], [2.61, 5.02, 9.12], [6.92, 0.75, 3.12], [8.6, 1.22, 0.77], [0.16, 5.28, 3.27], [0.97, 8.64, 7.39], [9.5, 9.93, 2.56], [1.26, 9.59, 4.49], [5.75, 0.76, 0.35], [3.91, 6.69, 7.73], [4.77, 9.58, 2.52], [2.8, 3.38, 2.22], [2.95, 8.06, 3.81], [8.3, 7.38, 2.26], [9.69, 8.84, 0.4], [8.83, 0.96, 4.72], [7.27, 8.32, 7.15], [3.58, 9.12, 7.87], [6.3, 8.23, 3.81], [7.56, 4.75, 8.2], [1.55, 2.54, 8.46], [3.51, 6.12, 5.38], [3.39, 1.59, 6.84], [7.94, 4.77, 2.99], [2.54, 5.53, 3.27], [8.31, 6.87, 4.65], [9.44, 2.9, 7.26], [1.0, 1.22, 0.56], [9.92, 0.6, 8.62], [0.71, 7.42, 2.48], [9.13, 6.58, 7.01], [5.8, 7.59, 1.17], [4.5, 3.27, 0.56], [1.03, 1.48, 2.95], [4.17, 3.86, 4.66], [3.37, 4.08, 7.03], [5.61, 8.39, 8.91], [3.26, 1.09, 1.43], [6.79, 3.08, 4.23], [9.27, 8.88, 5.83], [1.92, 9.38, 9.63], [0.68, 1.07, 6.25], [5.3, 4.51, 2.7], [6.75, 5.39, 0.93], [5.62, 4.82, 6.72], [3.57, 1.17, 9.22], [7.82, 7.11, 9.45], [0.94, 7.09, 5.0], [5.24, 7.75, 6.03], [0.1, 4.62, 9.05], [7.6, 9.73, 9.2], [2.03, 9.28, 1.91], [0.25, 6.99, 9.18], [1.5, 5.51, 1.06]], "Ni": [[3.63, 7.63, 0.05], [5.25, 5.29, 9.17], [4.58, 6.77, 3.05], [0.26, 3.43, 1.49], [6.69, 2.79, 1.66], [8.36, 3.65, 0.2], [3.92, 5.52, 1.11], [2.51, 2.12, 4.61], [1.57, 4.51, 5.32], [9.64, 3.28, 4.71], [6.07, 5.73, 4.65], [3.89, 9.68, 5.21], [5.15, 1.48, 4.98], [5.33, 2.86, 8.36]], "Si": [[8.72, 2.42, 2.78], [4.83, 2.09, 2.83], [7.38, 9.32, 1.41], [7.98, 4.62, 5.72], [6.66, 9.93, 5.38], [7.53, 2.02, 8.83], [9.24, 5.68, 0.97]]}}, "density": {"method": "The volume that VASP's r²SCAN gave after the learned potential's quench.", "known_error": "Against 31 measured amorphous metals it was 3% high on average, and its root-mean-square error in a change was 9%.", "g_per_cm3": 7.17}}